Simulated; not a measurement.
{"material": "amorphous Zn₀.₇Zr₀.₃O₁.₃ on GaN", "family": "amorphous insulators on GaN and silicon carbide", "design": {"channel": "GaN", "host": "Zn", "guest": "Zr", "share": 0.3, "nitrogen": 0}, "what": "one cell of amorphous Zn₀.₇Zr₀.₃O₁.₃", "formula": "Zn37Zr16O69", "method": "Quenched from the melt with the learned potential PET-MAD, which also gave the vibrations, and relaxed with its cell in r²SCAN (our DFT code). The gap with vibrations is from one snapshot, so its difference from the gap at rest is noisy. A gap is at Γ. It passes over one filled level for every 20 anions, and up to as many empty ones that are spread over fewer than ten atoms. The optical permittivity is from r²SCAN in VASP.", "check_against_measurements": {"summary": "Barriers for holes were compared with 18 photoemission values from three groups, mostly of simple oxides on GaN. A change of insulator within one group's values was 0.63 eV off, against 1.03 eV for predicting no change, but among the metal oxides alone it was hardly better than predicting no change. Barriers for electrons failed the same check (1.6 eV off, no better than no change), and oxynitrides, the interface's own dipole and the other properties are unchecked.", "properties": {"barrier for holes": {"bar": "missed, with an error in a change of 0.63 eV, where 0.5 was allowed and predicting no change gives 1.03", "least_change_taken_as_resolved": "0.65 eV"}}, "failed": {"barrier for electrons": "an error in a change of 1.63 eV, against a bar of 0.50 and 1.60 for predicting no change"}}, "known_limit": "Against 12 measured cases on GaN and SiC, ten of this method's conduction edges were within about 0.8 eV, as often high as low. MgO's was about 3 eV too low, and that of an oxide of Al and Ti 1.5 eV too high. So a change in the barrier for electrons between insulators was no better than predicting none.", "caveats": ["By our own rule, a cell is partly crystallised if its cations' strongest Bragg peak is over half a perfect crystal's. Glassy ones have 0.15 to 0.4 of it, and some lie between.", "The hybrid's gaps of these glasses can miss those of real films by about 2 eV either way. Silica's is 9.9 eV against a measured 8.9 (Afanas'ev and Stesmans, 2000), and MgO's barriers on GaN are 2.3 eV for holes and 0.1 for electrons, against a measured 1.2 and 2.8 (Supardan and colleagues, 2019)."], "quench_ps": 15.3, "partly_crystallised": false, "density_g_cm3": 5.482, "optical_permittivity_zz": 4.203, "gap_ev": {"r2scan": 2.648, "hse06": 3.831, "dielectric_dependent_pbe0": 4.448, "dielectric_dependent_pbe0_with_vibrations": 4.246}, "cations": {"Zn": {"anions_around": 4.162, "median_bond_angstrom": 1.988}, "Zr": {"anions_around": 6.188, "median_bond_angstrom": 2.114}}, "largest_force_left_ev_angstrom": 0.037, "structure_from_learned_potential": {"lattice_angstrom": [[11.483, 0.0, 0.0], [0.0, 11.483, 0.0], [0.0, 0.0, 11.483]], "sites_fractional": [["O", 0.2042, 0.2045, 0.3643], ["O", 0.0086, 0.1277, 0.701], ["O", 0.0419, 0.4505, 0.2979], ["O", 0.1558, 0.7089, 0.5184], ["Zn", 0.4625, 0.4112, 0.5825], ["O", 0.154, 0.581, 0.0868], ["Zn", 0.1696, 0.1193, 0.7479], ["O", 0.6198, 0.4805, 0.5924], ["Zn", 0.1342, 0.0708, 0.2515], ["O", 0.7558, 0.9976, 0.726], ["O", 0.8186, 0.5468, 0.4151], ["O", 0.8923, 0.8768, 0.1197], ["Zn", 0.5463, 0.8185, 0.5547], ["O", 0.8597, 0.2718, 0.3624], ["Zn", 0.3438, 0.191, 0.0343], ["O", 0.1891, 0.9014, 0.2655], ["Zn", 0.8763, 0.5776, 0.7558], ["Zn", 0.2781, 0.3316, 0.8318], ["Zn", 0.0757, 0.4359, 0.9299], ["Zn", 0.775, 0.9992, 0.1051], ["Zr", 0.4772, 0.693, 0.2658], ["Zr", 0.0011, 0.3029, 0.7107], ["Zn", 0.5216, 0.3672, 0.8661], ["Zn", 0.1145, 0.5797, 0.3857], ["O", 0.2449, 0.4981, 0.9011], ["Zn", 0.3412, 0.4657, 0.3331], ["Zr", 0.7138, 0.2334, 0.2885], ["O", 0.0555, 0.7144, 0.2939], ["Zn", 0.6111, 0.1783, 0.0511], ["O", 0.1694, 0.3558, 0.688], ["O", 0.0709, 0.1902, 0.1491], ["Zn", 0.3574, 0.5613, 0.788], ["O", 0.8801, 0.2697, 0.8582], ["O", 0.8715, 0.057, 0.9673], ["Zr", 0.1979, 0.7397, 0.1795], ["O", 0.8323, 0.0741, 0.5145], ["Zn", 0.8138, 0.9621, 0.3865], ["Zn", 0.6122, 0.6058, 0.7123], ["O", 0.0313, 0.2941, 0.5204], ["O", 0.6137, 0.7363, 0.0192], ["O", 0.5249, 0.232, 0.1933], ["O", 0.4947, 0.0406, 0.644], ["Zn", 0.998, 0.5178, 0.1492], ["Zn", 0.5503, 0.5807, 0.0052], ["O", 0.3965, 0.3387, 0.9847], ["O", 0.3505, 0.8194, 0.6106], ["O", 0.0597, 0.807, 0.818], ["O", 0.8896, 0.4309, 0.6601], ["O", 0.3999, 0.0431, 0.3907], ["O", 0.4271, 0.3277, 0.7293], ["O", 0.7776, 0.5299, 0.8871], ["Zn", 0.78, 0.6739, 0.9875], ["Zr", 0.3328, 0.6614, 0.4997], ["O", 0.0031, 0.0184, 0.3564], ["O", 0.277, 0.1587, 0.6084], ["O", 0.106, 0.7964, 0.0344], ["O", 0.3988, 0.903, 0.9159], ["Zr", 0.143, 0.6698, 0.9097], ["O", 0.8608, 0.6169, 0.1328], ["Zr", 0.9982, 0.183, 0.9913], ["Zn", 0.8903, 0.7519, 0.2308], ["Zn", 0.6381, 0.5247, 0.4257], ["Zr", 0.6609, 0.0868, 0.5754], ["O", 0.6955, 0.225, 0.6742], ["Zr", 0.5147, 0.8733, 0.0435], ["Zr", 0.057, 0.8596, 0.4135], ["Zn", 0.9212, 0.4151, 0.4229], ["O", 0.6507, 0.9231, 0.4825], ["O", 0.6608, 0.4676, 0.0751], ["O", 0.1842, 0.9396, 0.5076], ["O", 0.607, 0.1626, 0.4213], ["O", 0.6418, 0.6609, 0.2857], ["O", 0.7795, 0.6824, 0.6634], ["O", 0.8313, 0.8029, 0.8929], ["Zr", 0.213, 0.3093, 0.5208], ["O", 0.3189, 0.099, 0.1681], ["Zn", 0.912, 0.9981, 0.6476], ["Zn", 0.4229, 0.1611, 0.734], ["Zn", 0.8255, 0.6889, 0.5041], ["Zn", 0.7373, 0.8295, 0.7549], ["O", 0.4457, 0.5467, 0.1421], ["O", 0.6546, 0.4035, 0.3036], ["O", 0.3927, 0.3163, 0.4529], ["Zn", 0.3515, 0.946, 0.25], ["Zn", 0.5833, 0.9911, 0.3402], ["O", 0.2272, 0.4808, 0.4673], ["Zn", 0.7419, 0.5385, 0.2263], ["O", 0.5699, 0.7744, 0.7157], ["O", 0.0216, 0.5688, 0.8416], ["Zn", 0.2539, 0.9847, 0.9098], ["O", 0.8733, 0.8062, 0.3923], ["O", 0.2838, 0.6477, 0.3105], ["O", 0.6484, 0.2659, 0.9104], ["Zn", 0.76, 0.1452, 0.8231], ["Zr", 0.3868, 0.2066, 0.3111], ["O", 0.7645, 0.2443, 0.1145], ["Zn", 0.737, 0.3765, 0.6399], ["O", 0.1053, 0.2755, 0.8795], ["O", 0.2369, 0.9645, 0.7328], ["Zr", 0.7837, 0.3783, 0.9806], ["O", 0.994, 0.8641, 0.5898], ["O", 0.9582, 0.3848, 0.0425], ["Zr", 0.1536, 0.8241, 0.6671], ["O", 0.2663, 0.7127, 0.7926], ["Zn", 0.5352, 0.4038, 0.1748], ["O", 0.6182, 0.0126, 0.0294], ["Zr", 0.3364, 0.9999, 0.5542], ["O", 0.5128, 0.8905, 0.225], ["Zn", 0.9617, 0.1598, 0.441], ["O", 0.5181, 0.5397, 0.846], ["O", 0.3954, 0.5654, 0.628], ["Zn", 0.4133, 0.8176, 0.7727], ["Zn", 0.3082, 0.4671, 0.0684], ["O", 0.365, 0.7729, 0.1241], ["O", 0.4652, 0.5563, 0.4001], ["O", 0.2982, 0.3573, 0.2133], ["Zr", 0.9668, 0.8953, 0.9597], ["O", 0.7333, 0.0452, 0.262], ["O", 0.0964, 0.0336, 0.9486], ["O", 0.3115, 0.1482, 0.8661], ["O", 0.4466, 0.7789, 0.4216], ["Zn", 0.1294, 0.3164, 0.2451]]}, "structure_after_r2scan": {"lattice_angstrom": [[11.515, 0.033, -0.031], [0.033, 11.449, 0.056], [-0.031, 0.056, 11.448]], "sites_fractional": [["O", 0.2015, 0.2044, 0.3631], ["O", 0.0092, 0.1284, 0.7041], ["O", 0.0415, 0.4535, 0.3017], ["O", 0.1563, 0.7074, 0.5169], ["Zn", 0.4631, 0.4111, 0.5794], ["O", 0.1522, 0.5823, 0.0869], ["Zn", 0.1715, 0.1174, 0.7422], ["O", 0.6203, 0.4795, 0.595], ["Zn", 0.1322, 0.0702, 0.2497], ["O", 0.7588, 0.9937, 0.7273], ["O", 0.8201, 0.5487, 0.415], ["O", 0.8961, 0.8831, 0.1198], ["Zn", 0.5526, 0.8124, 0.555], ["O", 0.8632, 0.2734, 0.3614], ["Zn", 0.3415, 0.188, 0.0275], ["O", 0.1898, 0.9031, 0.2624], ["Zn", 0.8756, 0.5746, 0.7533], ["Zn", 0.2783, 0.3321, 0.8303], ["Zn", 0.0754, 0.436, 0.9362], ["Zn", 0.7742, 0.0024, 0.1036], ["Zr", 0.4772, 0.6946, 0.2664], ["Zr", 0.0028, 0.3035, 0.7128], ["Zn", 0.5216, 0.366, 0.8631], ["Zn", 0.1132, 0.5816, 0.3899], ["O", 0.2431, 0.4985, 0.9026], ["Zn", 0.3389, 0.4688, 0.3299], ["Zr", 0.7161, 0.2329, 0.2918], ["O", 0.0573, 0.7164, 0.2923], ["Zn", 0.6083, 0.1817, 0.0543], ["O", 0.172, 0.3532, 0.6875], ["O", 0.0703, 0.1919, 0.1481], ["Zn", 0.3558, 0.5621, 0.7888], ["O", 0.8805, 0.2732, 0.8584], ["O", 0.8685, 0.0594, 0.9623], ["Zr", 0.198, 0.7403, 0.1777], ["O", 0.8339, 0.0747, 0.5157], ["Zn", 0.8134, 0.9634, 0.3874], ["Zn", 0.6145, 0.6025, 0.7179], ["O", 0.0327, 0.293, 0.5217], ["O", 0.6127, 0.7368, 0.0199], ["O", 0.5243, 0.2364, 0.1968], ["O", 0.4944, 0.0366, 0.6436], ["Zn", 0.9974, 0.5203, 0.1515], ["Zn", 0.5496, 0.5808, 0.0065], ["O", 0.3955, 0.336, 0.9809], ["O", 0.3492, 0.8175, 0.6098], ["O", 0.0572, 0.8071, 0.8159], ["O", 0.8902, 0.4291, 0.6551], ["O", 0.4016, 0.0436, 0.3868], ["O", 0.4279, 0.326, 0.7267], ["O", 0.7705, 0.5298, 0.8819], ["Zn", 0.7769, 0.6704, 0.9872], ["Zr", 0.3341, 0.6604, 0.4999], ["O", 0.0022, 0.0196, 0.3555], ["O", 0.2787, 0.1556, 0.6048], ["O", 0.1062, 0.7979, 0.0319], ["O", 0.3973, 0.9019, 0.9154], ["Zr", 0.1397, 0.6692, 0.9082], ["O", 0.8606, 0.6201, 0.1339], ["Zr", 0.9981, 0.1828, 0.9902], ["Zn", 0.8917, 0.7553, 0.2287], ["Zn", 0.638, 0.5262, 0.4288], ["Zr", 0.6623, 0.0829, 0.5788], ["O", 0.6947, 0.221, 0.6788], ["Zr", 0.5148, 0.8749, 0.0427], ["Zr", 0.0573, 0.8606, 0.4116], ["Zn", 0.9217, 0.4155, 0.4287], ["O", 0.653, 0.9211, 0.4834], ["O", 0.665, 0.4718, 0.0795], ["O", 0.1853, 0.9393, 0.5052], ["O", 0.6129, 0.1617, 0.4255], ["O", 0.6408, 0.6599, 0.288], ["O", 0.7797, 0.6825, 0.6615], ["O", 0.8301, 0.8011, 0.8956], ["Zr", 0.2138, 0.3086, 0.5196], ["O", 0.3191, 0.1002, 0.1642], ["Zn", 0.9138, 0.9973, 0.6485], ["Zn", 0.4225, 0.1595, 0.73], ["Zn", 0.8264, 0.6917, 0.5027], ["Zn", 0.7367, 0.8264, 0.7558], ["O", 0.4456, 0.546, 0.1432], ["O", 0.6575, 0.4034, 0.3088], ["O", 0.392, 0.3142, 0.4504], ["Zn", 0.3516, 0.9472, 0.2454], ["Zn", 0.5816, 0.9917, 0.3415], ["O", 0.2292, 0.4809, 0.468], ["Zn", 0.7474, 0.5401, 0.2333], ["O", 0.57, 0.7716, 0.718], ["O", 0.0191, 0.5664, 0.8424], ["Zn", 0.2508, 0.9819, 0.9091], ["O", 0.875, 0.8075, 0.3903], ["O", 0.2862, 0.6498, 0.311], ["O", 0.6492, 0.268, 0.9124], ["Zn", 0.762, 0.1426, 0.8274], ["Zr", 0.3823, 0.2094, 0.3065], ["O", 0.7632, 0.2443, 0.1164], ["Zn", 0.737, 0.3727, 0.6425], ["O", 0.1045, 0.2787, 0.8821], ["O", 0.2367, 0.9616, 0.7322], ["Zr", 0.7822, 0.3789, 0.9818], ["O", 0.9949, 0.8635, 0.5872], ["O", 0.9545, 0.3878, 0.0456], ["Zr", 0.1541, 0.8231, 0.6657], ["O", 0.2641, 0.7122, 0.7926], ["Zn", 0.5407, 0.4082, 0.1807], ["O", 0.616, 0.0157, 0.0287], ["Zr", 0.3386, 0.9969, 0.5497], ["O", 0.5128, 0.8899, 0.2249], ["Zn", 0.9629, 0.1598, 0.4419], ["O", 0.5152, 0.5394, 0.8485], ["O", 0.3959, 0.5635, 0.629], ["Zn", 0.4134, 0.8189, 0.7712], ["Zn", 0.3107, 0.4648, 0.0666], ["O", 0.3646, 0.7748, 0.1237], ["O", 0.4643, 0.5544, 0.4013], ["O", 0.2935, 0.3592, 0.2123], ["Zr", 0.9653, 0.8955, 0.9575], ["O", 0.7307, 0.0447, 0.2615], ["O", 0.0945, 0.0336, 0.9485], ["O", 0.3092, 0.1467, 0.8612], ["O", 0.4505, 0.7779, 0.424], ["Zn", 0.1241, 0.3178, 0.2461]]}, "run_times": ["r²SCAN and HSE06 on the channel's crystal in our DFT code (4 atoms): 11 s on 16 vCPUs (Intel Xeon).", "melt, quench and vibrations of the glass with PET-MAD, 6 runs (122 atoms): 2,888 to 3,012 s each on 4 vCPUs (AMD EPYC).", "r²SCAN relaxation of the glass in our DFT code, 6 runs (122 atoms): 126 to 508 s each on 16 vCPUs (AMD EPYC).", "levels of the glass in our DFT code, once with HSE06 and twice with dielectric-dependent PBE0, 6 runs (122 atoms): 383 to 909 s each on 16 vCPUs (AMD EPYC, Intel Xeon).", "melt and quench of the insulator on the channel with PET-MAD, 10 runs (306 atoms): 651 to 2,883 s each on 16 vCPUs (AMD EPYC, Intel Xeon).", "r²SCAN relaxation of the stack in our DFT code, 10 runs (396 atoms): 434 to 730 s each on 16 vCPUs (AMD EPYC, Intel Xeon)."]}